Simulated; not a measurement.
{"formula": "MgNi4O5(O2)2", "space_group": "P2/c", "property": "orbital make-up of the electronic states", "method": {"name": "r²SCAN+U (U = 2.4 eV on Ni), with Löwdin's projections of the states", "program": "our DFT code", "known_error": "In our tests on eleven compounds of Cr to Ni, VASP's U, which acts on other orbitals than our DFT code's, gave the d states 1 to 9 points more of the valence edge, in one made the lowest empty state another band's, and moved the d states' centre up by up to 0.4 eV and the anion's p down by up to 0.6 in the five where those were compared, while another choice of orbitals often changes a share by 10 to 60% of itself."}, "notes": ["Our DFT code projects the states on free atoms' orbitals, made orthogonal by Löwdin's method, and our own script averages over energy, so counts and shares are approximate.", "A shell's centre is the mean energy of the middle 80% of its filled states, over all its element's atoms, and its marks are the means around their 10% and 90% points. Its count includes its share of the bonds, so a formally empty shell has one too.", "What a shell has below the lowest energy that is counted, as in the 2s bands of N, O and F, is left out, so its count can be short.", "Energies are from the valence-band top, and states are counted down to −12 eV. A shell may have gaps between its marks, so its centre is a mean and needn't be a level. Weight in a distant band can pull a mark far out, and the centre too.", "The U lowers the filled states of the shell that it acts on and raises the empty ones, so these figures depend on its size.", "The shares of the highest filled and the lowest empty state are means over any states that are degenerate with them. Those within 0.3 eV can differ, since a flatter band nearby can outweigh that state.", "The rest of the states lies in shells that aren't named, such as most elements' outer s, or in no orbital, as between the atoms. Most metals' empty p shells aren't projected on, so their neighbours' counts and shares take in part of that weight.", "The remaining notes are on the crystal's structure and ground state.", "In our tests on oxides, the gap in r²SCAN with a U missed measured ones by 0.5 eV on average, and was about as often too wide as too narrow.", "r²SCAN+U can choose the wrong magnetic order, or give one to a crystal that really has none."], "caution": "The crystal's structure or ground state is in some doubt; see the notes after the results.", "structure": {"cell": {"a": 7.898, "b": 5.373, "c": 11.303, "beta": 132.33}, "sites": [["Mg", "2e", 0, 0.2253, 0.25], ["Ni", "4g", 0.2081, 0.4841, 0.0436], ["Ni", "4g", 0.359, 0.3994, 0.8445], ["O", "2f", 0.5, 0.5448, 0.25], ["O", "4g", 0.0912, 0.4302, 0.1424], ["O", "4g", 0.1883, 0.1373, 0.967], ["O", "4g", 0.222, 0.115, 0.8675], ["O", "4g", 0.3117, 0.3754, 0.4544]], "relaxed_in": "r²SCAN+U (U = 2.4 eV on Ni)", "starting_structure": "a calculated one from the Alexandria database"}, "values": {"filled_shells": {"Ni 3d": {"electrons_per_atom": 8.1, "centre_eV": -3.59, "lower_mark_eV": -6.1, "upper_mark_eV": -1.5}, "O 2p": {"electrons_per_atom": 4.7, "centre_eV": -4.12, "lower_mark_eV": -7.5, "upper_mark_eV": -1.2}}, "shares_within_0.3_eV_of_the_valence_band_top_percent": {"O 2p": 69, "Ni 3d": 28, "the rest": 3}, "shares_within_0.3_eV_of_the_conduction_band_bottom_percent": {"O 2p": 58, "Ni 3d": 37, "the rest": 4}, "shares_of_the_highest_filled_state_percent": {"O 2p": 72, "Ni 3d": 27, "the rest": 2}, "shares_of_the_lowest_empty_state_percent": {"O 2p": 56, "Ni 3d": 39, "the rest": 5}, "other_spins_edge_below_the_valence_band_top_eV": 0.92, "other_spins_edge_above_the_conduction_band_bottom_eV": 0.46, "top_and_bottom_have_opposite_spins": false}, "ground_state": {"method": "r²SCAN+U", "program": "our DFT code", "energy_above_hull_meV_per_atom": 225, "magnetic_order": "ferromagnetic"}, "notes_on_the_results": {"notes": ["The remaining notes are on the crystal's structure and ground state.", "The crystal's relaxation moved far from the starting structure.", "The gap depends on the magnetic order: on the k-points of the final runs in r²SCAN+U, an order with opposed spins at +15.0 meV per Ni has a gap about 0.8 eV wider than the given order's.", "The electrons with a U may settle in several states, and this is the lowest that a search found in this cell."]}, "run_times": {"this_property": ["Our DFT code, r²SCAN+U single point with density of states (28 atoms, 96 k-points, 539-point k-mesh for the density of states, spin-polarised): 3.0 min on 16 vCPUs (AMD EPYC)."]}}